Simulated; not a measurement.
{"material": "amorphous SiO₂/largely crystalline HfO₂ with an oxide layer of 50% Ga and 50% Li", "family": "dipole layers between amorphous silica and largely crystalline hafnia", "design": {"dopant": "Li", "codopant": "Ga", "share": 50}, "added_cations_1e14_per_cm2": {"Ga": 3.63, "Li": 3.63}, "method": "Learned potentials made this structure. NEP89 quenched the two films, and PET-MAD relaxed them, and then, with every mass set to 25 u, melted the middle of the stack at 5000 K, held it at 3200 K for 4.5 ps, cooled it to 1400 K in 9 ps and then to 100 K, and relaxed it. r²SCAN at 500 eV (PAW, Γ point, dipole correction) then relaxed it for up to 12 steps, towards 0.12 eV/Å. Atoms tagged 0 stayed where the potentials put them, and those tagged 2 moved as one body. The undoped stacks' and crystalline oxides' values were calculated beforehand in the DFT code, with the same PAW files. A threshold shift is the vacuum step of a blank, which is the same stack with a layer of HfO₂, less this stack's.", "check_against_measurements": "This method missed its check: for six elements, differences between mean shifts were 0.32 V off, where 0.25 was allowed and predicting no change gives 0.44. That supports a large change's direction, and not its size. The other quantities are unchecked. No measured shift was compared for Ga. No measured shift was compared for Li.", "limits": "There is no silicon channel, gate metal or fixed charge, and the layer was put at the interface by hand. The potentials have no explicit long-range electrostatics. PET-MAD's energies favour large dipoles more than r²SCAN's do, so it probably exaggerates differences between layers. The slab's free faces can set its gap. The melt's height is fixed by an assumed volume for each oxide, which the added thickness mostly repeats.", "note": "This is one small glass. Its step scatters from glass to glass by 0.6 to 1.2 V, depending on the layer, so only the mean of many is a prediction. A state's shares are as the DFT code divides it among the atoms, and another division would give other shares.", "zero_of_the_shifts": "The blank only adds HfO₂ to HfO₂, which should shift nothing, yet its vacuum step lies 0.26 ± 0.05 V from that of the stack with no layer, for an unknown cause. So the zero of these shifts is unsure by about that much, and those from the blank were mostly more negative than the measured ones.", "threshold_shift_of_all_cells_V": {"mean": -0.603, "standard_error": 0.082, "cells": 127, "mean_from_the_stack_with_no_layer": -0.336}, "r2SCAN": {"vacuum_step_hafnia_less_silica_eV": -1.668, "slab_gap_eV": 3.933, "highest_filled_state_shares": {"O": 0.94, "Si": 0.01, "Hf": 0.05, "Li": 0.01, "Ga": 0.0}, "lowest_empty_state_shares": {"O": 0.41, "Si": 0.0, "Hf": 0.47, "Li": 0.01, "Ga": 0.11}, "threshold_shift_V": 0.302, "largest_force_left_eV_per_angstrom": 0.19, "dopants": {"Ga": {"effective_coordination_number": 3.79, "oxygen_bond_angstrom": 1.854, "share_of_its_oxygens_on_Si": 0.31, "share_of_its_oxygens_on_Hf": 0.75}, "Li": {"effective_coordination_number": 3.94, "oxygen_bond_angstrom": 2.079, "share_of_its_oxygens_on_Si": 0.25, "share_of_its_oxygens_on_Hf": 0.81}}, "Si_O_Si_bridges": 41, "oxygens_on_one_Si": 14, "O_O_bonds": 0}, "structure_from_the_learned_potentials": {"cell_angstrom": [10.5, 10.5, 28.0], "elements": "O O O O O Si Si O Si Si Si Si O O O O O O Si O O O Si O Si Si O Si Si O O O O O O Si O O O O Si O O O O Si Si Si O O O Si Si Si O O O O O O O Si O O O Si O O Si Si O O Hf O O O Hf Hf O O O O Hf O O Hf O O Hf O Hf O O O Hf O O O O O Hf Hf O O O O O O O Hf O O O O O O O Hf Hf Hf Hf O O O O O Hf O O Hf Hf O O Hf Hf O O Hf Hf O Hf Hf O O O Li Ga Li Ga Li O O O Li O Ga Ga O O O", "tags": "0001110111010010110000111011001110100011000101001010110000100111100011111221121121211121112222111222211222222112111211222111222222121121121112211111111111111111", "positions_angstrom": [[0.65, 7.372, 8.608], [7.923, 1.244, 8.837], [8.606, 9.774, 5.824], [4.902, 1.779, 11.982], [2.79, 0.619, 10.996], [7.564, 7.142, 9.933], [7.054, 9.508, 6.267], [7.529, 5.785, 10.857], [8.031, 2.838, 9.193], [6.335, 4.626, 10.878], [3.577, 5.791, 7.199], [5.167, 0.591, 13.058], [9.646, 9.429, 8.132], [1.666, 3.479, 5.272], [9.044, 7.767, 10.139], [0.365, 2.667, 7.37], [2.571, 2.448, 12.859], [2.635, 5.533, 11.457], [6.63, 6.561, 7.002], [2.725, 1.775, 6.894], [2.504, 6.864, 6.6], [7.392, 6.573, 8.447], [2.498, 1.423, 14.154], [0.39, 1.438, 11.091], [8.815, 3.416, 16.22], [6.426, 0.661, 8.574], [5.63, 0.191, 9.892], [9.826, 2.509, 11.669], [10.016, 9.482, 6.564], [9.395, 3.806, 5.5], [8.916, 1.748, 12.745], [10.37, 3.904, 12.277], [5.19, 9.635, 12.263], [0.58, 0.2, 6.381], [6.337, 8.103, 10.362], [1.262, 1.297, 7.384], [8.175, 3.65, 7.812], [7.003, 2.709, 5.573], [6.663, 3.377, 9.911], [4.967, 5.28, 10.305], [0.353, 3.848, 6.224], [1.536, 0.612, 8.812], [5.041, 6.431, 7.291], [7.67, 10.053, 11.429], [3.737, 4.37, 6.453], [2.691, 6.003, 13.05], [5.783, 1.675, 5.882], [3.136, 2.977, 5.888], [9.165, 3.092, 10.279], [4.432, 2.27, 5.155], [3.995, 0.669, 14.173], [7.929, 3.869, 6.226], [3.386, 4.898, 10.155], [1.31, 0.36, 10.372], [6.676, 9.743, 7.84], [6.801, 7.912, 6.097], [5.627, 1.62, 7.517], [6.175, 0.134, 5.441], [4.244, 6.091, 13.58], [0.434, 5.36, 6.84], [0.163, 8.031, 6.147], [10.254, 8.512, 9.344], [0.634, 9.367, 10.429], [7.379, 4.028, 15.542], [1.934, 7.426, 13.09], [0.928, 6.899, 7.053], [2.892, 5.455, 8.631], [7.207, 5.324, 6.115], [6.222, 9.609, 10.97], [3.362, 2.075, 11.488], [3.264, 3.258, 10.363], [1.957, 4.947, 14.137], [6.216, 10.25, 15.854], [1.498, 0.236, 20.832], [10.243, 8.342, 22.842], [6.791, 6.866, 14.26], [8.452, 0.699, 18.562], [3.246, 1.653, 21.315], [4.982, 8.842, 15.664], [1.438, 7.964, 18.009], [6.747, 0.283, 22.787], [9.508, 9.664, 18.155], [10.244, 6.902, 21.318], [5.185, 1.347, 16.861], [9.304, 4.32, 17.467], [8.401, 5.692, 18.571], [4.994, 8.016, 21.028], [6.668, 1.582, 19.246], [8.623, 7.607, 14.81], [3.309, 6.55, 19.235], [4.995, 9.489, 22.417], [8.506, 5.488, 20.832], [3.245, 0.284, 22.788], [8.492, 8.014, 21.03], [2.908, 4.115, 16.154], [2.443, 6.016, 16.694], [4.8, 3.916, 15.335], [6.741, 8.342, 22.845], [4.994, 2.768, 21.025], [6.746, 5.532, 22.787], [4.995, 4.239, 22.416], [1.555, 5.938, 18.552], [10.015, 3.314, 15.183], [10.248, 5.533, 22.792], [3.245, 5.534, 22.79], [3.246, 8.344, 22.843], [8.506, 0.236, 20.832], [1.497, 5.486, 20.833], [10.247, 0.282, 22.79], [1.049, 8.864, 14.152], [10.292, 1.703, 19.136], [8.495, 2.765, 21.03], [6.58, 0.596, 13.899], [6.662, 9.96, 17.901], [1.655, 3.913, 17.954], [1.494, 8.014, 21.032], [8.541, 7.058, 17.056], [3.429, 8.008, 16.894], [3.243, 6.904, 21.317], [6.742, 6.903, 21.318], [1.495, 9.489, 22.418], [2.339, 2.324, 15.486], [6.762, 6.799, 19.228], [4.296, 3.97, 17.75], [5.0, 0.24, 20.832], [10.247, 3.092, 22.839], [8.495, 9.488, 22.417], [6.743, 3.093, 22.841], [1.498, 2.765, 21.028], [1.497, 4.238, 22.417], [5.997, 3.165, 16.901], [3.247, 3.092, 22.842], [9.432, 9.077, 13.482], [5.119, 5.623, 18.688], [6.744, 1.655, 21.316], [10.194, 6.525, 19.169], [7.848, 9.311, 15.536], [8.498, 4.238, 22.417], [4.938, 0.424, 18.706], [3.794, 9.366, 18.343], [5.972, 5.109, 14.151], [10.246, 1.652, 21.316], [4.996, 5.489, 20.831], [3.138, 1.553, 19.16], [6.295, 4.252, 12.44], [9.193, 5.497, 11.971], [8.389, 0.044, 13.014], [5.088, 7.91, 13.973], [0.097, 4.555, 13.978], [1.946, 9.386, 19.27], [6.765, 4.385, 18.321], [1.36, 0.325, 13.877], [5.079, 6.753, 17.128], [6.757, 7.974, 17.602], [2.427, 8.886, 15.496], [1.494, 2.36, 18.877], [10.159, 8.162, 17.436], [10.466, 8.013, 15.626], [9.497, 6.014, 13.83], [8.116, 2.029, 16.891]]}, "structure_after_r2SCAN": {"cell_angstrom": [10.5, 10.5, 28.0], "elements": "O O O O O Si Si O Si Si Si Si O O O O O O Si O O O Si O Si Si O Si Si O O O O O O Si O O O O Si O O O O Si Si Si O O O Si Si Si O O O O O O O Si O O O Si O O Si Si O O Hf O O O Hf Hf O O O O Hf O O Hf O O Hf O Hf O O O Hf O O O O O Hf Hf O O O O O O O Hf O O O O O O O Hf Hf Hf Hf O O O O O Hf O O Hf Hf O O Hf Hf O O Hf Hf O Hf Hf O O O Li Ga Li Ga Li O O O Li O Ga Ga O O O", "tags": "0001110111010010110000111011001110100011000101001010110000100111100011111221121121211121112222111222211222222112111211222111222222121121121112211111111111111111", "positions_angstrom": [[0.65, 7.372, 8.608], [7.923, 1.244, 8.837], [8.606, 9.774, 5.824], [4.776, 1.974, 11.852], [2.737, 0.628, 11.033], [7.544, 7.178, 9.934], [7.054, 9.508, 6.267], [7.521, 5.806, 10.829], [8.046, 2.834, 9.191], [6.343, 4.629, 10.87], [3.577, 5.791, 7.199], [5.104, 0.891, 13.012], [9.646, 9.429, 8.132], [1.666, 3.479, 5.272], [9.046, 7.759, 10.138], [0.365, 2.667, 7.37], [2.417, 2.595, 12.773], [2.686, 5.557, 11.383], [6.63, 6.561, 7.002], [2.725, 1.775, 6.894], [2.504, 6.864, 6.6], [7.392, 6.573, 8.447], [2.432, 1.662, 14.137], [0.381, 1.466, 11.058], [8.901, 3.846, 16.034], [6.426, 0.661, 8.574], [5.682, 0.225, 9.928], [9.871, 2.595, 11.631], [10.016, 9.482, 6.564], [9.395, 3.806, 5.5], [9.027, 1.853, 12.771], [10.425, 4.032, 12.139], [5.237, 9.855, 12.345], [0.58, 0.2, 6.381], [6.394, 8.192, 10.454], [1.262, 1.297, 7.384], [8.175, 3.65, 7.812], [7.003, 2.709, 5.573], [6.708, 3.351, 9.96], [4.977, 5.208, 10.229], [0.353, 3.848, 6.224], [1.536, 0.612, 8.812], [5.041, 6.431, 7.291], [7.715, 10.17, 11.556], [3.737, 4.37, 6.453], [2.76, 6.214, 12.879], [5.783, 1.675, 5.882], [3.136, 2.977, 5.888], [9.219, 3.12, 10.219], [4.432, 2.27, 5.155], [3.874, 0.882, 14.064], [7.929, 3.869, 6.226], [3.386, 4.88, 10.1], [1.282, 0.365, 10.361], [6.676, 9.743, 7.84], [6.801, 7.912, 6.097], [5.627, 1.62, 7.517], [6.175, 0.134, 5.441], [4.298, 6.403, 13.405], [0.434, 5.36, 6.84], [0.163, 8.031, 6.147], [10.252, 8.511, 9.342], [0.625, 9.376, 10.414], [7.466, 4.443, 15.389], [1.913, 7.561, 12.749], [0.928, 6.899, 7.053], [2.892, 5.455, 8.631], [7.207, 5.324, 6.115], [6.287, 9.715, 11.067], [3.22, 2.153, 11.425], [3.106, 3.266, 10.244], [2.056, 5.18, 14.011], [6.497, 10.726, 15.624], [1.549, 0.784, 20.52], [10.293, 8.889, 22.531], [6.907, 7.22, 14.067], [8.532, 1.127, 18.327], [3.296, 2.2, 21.004], [5.322, 9.272, 15.637], [1.578, 8.434, 17.67], [6.798, 0.83, 22.475], [9.694, 10.178, 17.839], [10.294, 7.449, 21.007], [5.295, 1.721, 16.58], [9.38, 4.84, 17.225], [8.434, 6.237, 18.269], [5.045, 8.563, 20.717], [6.688, 2.127, 18.911], [8.791, 7.832, 14.495], [3.383, 7.038, 18.92], [5.046, 10.037, 22.106], [8.557, 6.035, 20.521], [3.296, 0.831, 22.477], [8.542, 8.561, 20.719], [2.997, 4.468, 15.956], [2.537, 6.384, 16.461], [4.887, 4.275, 15.214], [6.792, 8.889, 22.533], [5.045, 3.315, 20.714], [6.797, 6.08, 22.476], [5.046, 4.786, 22.104], [1.616, 6.408, 18.258], [10.126, 3.605, 15.059], [10.298, 6.08, 22.481], [3.296, 6.082, 22.478], [3.296, 8.891, 22.531], [8.557, 0.783, 20.521], [1.548, 6.034, 20.522], [10.298, 0.829, 22.478], [1.201, 9.038, 13.893], [10.349, 2.217, 18.859], [8.546, 3.312, 20.718], [6.434, 1.211, 13.838], [6.9, 10.416, 17.666], [1.731, 4.371, 17.736], [1.545, 8.562, 20.72], [8.542, 7.59, 16.726], [3.573, 8.342, 16.632], [3.294, 7.451, 21.006], [6.793, 7.45, 21.007], [1.546, 10.036, 22.106], [2.38, 2.63, 15.44], [6.778, 7.319, 18.912], [4.397, 4.328, 17.61], [5.05, 0.788, 20.52], [10.298, 3.639, 22.528], [8.546, 10.035, 22.106], [6.794, 3.641, 22.53], [1.548, 3.312, 20.717], [1.548, 4.785, 22.106], [6.119, 3.537, 16.774], [3.298, 3.64, 22.53], [9.751, 9.054, 13.098], [5.176, 6.021, 18.424], [6.795, 2.202, 21.005], [10.242, 7.124, 18.827], [8.12, 9.893, 14.785], [8.549, 4.786, 22.105], [4.983, 0.86, 18.395], [3.885, 9.802, 18.045], [6.022, 5.475, 14.025], [10.297, 2.199, 21.004], [5.047, 6.036, 20.52], [3.209, 2.004, 18.854], [6.269, 4.373, 12.449], [9.332, 5.683, 11.755], [8.626, 0.109, 13.07], [4.957, 8.362, 13.864], [0.221, 4.748, 13.786], [2.005, 9.882, 18.889], [6.869, 4.877, 18.119], [1.293, 0.535, 14.037], [5.141, 7.028, 16.769], [6.65, 8.358, 17.198], [2.882, 8.81, 14.919], [1.555, 2.78, 18.551], [10.248, 8.613, 17.185], [10.629, 8.304, 15.41], [9.603, 6.2, 13.658], [8.209, 2.461, 16.696]]}, "run_times": ["melt and quench of 2 cells with the learned potential PET-MAD, 64 runs (160 atoms): 3,092 to 6,317 s each on 4 vCPUs (AMD EPYC, Intel Xeon).", "r²SCAN relaxation, 128 runs (160 atoms): 94 to 675 s each on 16 vCPUs (AMD EPYC, Intel Xeon).", "HSE06 single point, 4 runs (160 atoms): 408 to 799 s each on 16 vCPUs (AMD EPYC, Intel Xeon)."]}